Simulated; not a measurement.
{"formula": "BaAgO2", "space_group": "Cmcm", "property": "orbital make-up of the electronic states", "method": {"name": "r²SCAN, with Löwdin's projections of the states", "program": "our DFT code", "known_error": "In our tests on 61 crystals, our DFT code and VASP agreed within 0.05 eV on a centre and 1 point on a share nine times in ten, but another choice of orbitals often changes a share by 10 to 60% of itself, and typically moves a centre by 0.1 eV, or by 0.3 for an early metal's d and 0.7 for a metal's p."}, "notes": ["Our DFT code projects the states on free atoms' orbitals, made orthogonal by Löwdin's method, and our own script averages over energy, so counts and shares are approximate.", "A shell's centre is the mean energy of the middle 80% of its filled states, over all its element's atoms, and its marks are the means around their 10% and 90% points. Its count includes its share of the bonds, so a formally empty shell has one too.", "What a shell has below the lowest energy that is counted, as in the 2s bands of N, O and F, is left out, so its count can be short.", "Energies are from the Fermi level, and states are counted down to −12 eV, or −17 for Ba 5p. A shell may have gaps between its marks, so its centre is a mean and needn't be a level. Weight in a distant band can pull a mark far out, and the centre too.", "Densities of states are of both spins, and are converged to about 5%, except beside narrow peaks and in dips. Those at the Fermi level are averaged over about 0.1 eV, so beside a steep edge they take in its tail.", "The rest of the states lies in shells that aren't named, such as most elements' outer s, or in no orbital, as between the atoms. Most metals' empty p shells aren't projected on, so their neighbours' counts and shares take in part of that weight.", "The empty d shell of Ba is projected on for the shares, and not for the counts.", "The d shell of Ba is wide enough to take in part of the neighbours' states, so its weight at the Fermi level can be too high.", "These states are calculated without spin–orbit coupling, which would split Ba 5p."], "caution": "The crystal's structure or ground state is in some doubt; see the notes after the results.", "values": {"filled_shells": {"Ag 4d": {"electrons_per_atom": 9.4, "centre_eV": -4.42, "lower_mark_eV": -6.0, "upper_mark_eV": -2.0}, "Ba 5p": {"electrons_per_atom": 5.9, "centre_eV": -12.06, "lower_mark_eV": -12.4, "upper_mark_eV": -11.2}, "O 2p": {"electrons_per_atom": 5.1, "centre_eV": -2.92, "lower_mark_eV": -5.8, "upper_mark_eV": -1.5}}, "states_at_the_fermi_level_per_eV_per_atom": 0.16, "mean_states_per_eV_per_atom_in_ranges_from_the_fermi_level": {"−1.5 to 0 eV": 0.22, "−0.3 to 0 eV": 0.15, "0 to 0.3 eV": 0.17, "0 to 1.5 eV": 0.17}, "shares_at_the_fermi_level_percent": {"O 2p": 55, "Ag 4d": 37, "Ba 5d": 3, "the rest": 6}, "states_at_the_fermi_level_per_eV_per_atom_of_its_element": {"Ag 4d": 0.23, "Ba 5d": 0.018, "O 2p": 0.17}}, "structure": {"cell": {"a": 3.839, "b": 17.424, "c": 4.328}, "sites": [["Ag", "4c", 0, 0.0628, 0.25], ["Ba", "4c", 0, 0.3317, 0.25], ["O", "4c", 0, 0.1824, 0.25], ["O", "4c", 0, 0.9417, 0.25]], "relaxed_in": "r²SCAN", "starting_structure": "a calculated one from the Materials Project"}, "ground_state": {"method": "r²SCAN", "program": "our DFT code", "energy_above_hull_meV_per_atom": 52, "magnetic_order": "none"}, "notes_on_the_results": {"notes": ["Within 1.5 eV of the Fermi level the density of states, per eV and atom and averaged over about 0.1 eV, is highest (1.31) at the lower end of that range. Within 1.5 eV of the Fermi level it is lowest (0.000) at the upper end of that range.", "The remaining notes are on the crystal's structure and ground state.", "The crystal lies 52 meV per atom above another structure of this formula, one built by analogy with a form of CaAgO₂, in space group P4/mmm.", "By the formula's charges, there are holes on its Ag or its anions, which r²SCAN may spread too far. So the real crystal may have moments or a gap, as most other salts with such holes do in our calculations."]}, "run_times": {"this_property": ["Our DFT code, r²SCAN single point with density of states, 2 runs (8 atoms, 800 k-points, 4,860-point k-mesh for the density of states): 34 to 42 s each on 16 vCPUs (Intel Xeon).", "Of these, the runs added for the analysis of the shells (methods run: r²SCAN) used 9.1 vCPU-minutes.", "Of these, the runs added for the analysis of the Fermi level (methods run: r²SCAN) used 11 vCPU-minutes.", "A calculation may also rest on runs that weren't added for it."]}}